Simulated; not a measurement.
{"formula": "LuTaO4", "space_group": "I4_1/a", "property": "point defect", "of": {"defect": "Zr on Lu's site"}, "method": {"name": "r²SCAN supercell at one k-point, searched from several starting structures in PBEsol, corrected for its size, and set against HSE06's band edges", "program": "VASP 6.6.1, with our DFT code for the band edges and the permittivity, and pydefect 0.10.1 for the correction"}, "notes": ["Charges from +1 to −1 were calculated, in a supercell of 60 atoms whose images lie 9.7 Å apart. There, at one mean-value k-point, away from Γ, VASP relaxed eleven defect structures with PBEsol, and then, with r²SCAN, the best at each charge that the defect held. A relaxation stops, often at its first step in the second functional, once it is predicted to gain under 4 meV more in the first or 8 meV in the second, and that gain is counted. One that runs out of steps may have up to 50 meV left. The size correction (after Kumagai and Oba) uses a static permittivity of 16 to 25 by axis.", "Where Zr has a partly filled d or f shell, its levels are less sure, since r²SCAN misplaces such a shell.", "The remaining notes are on the crystal's structure and ground state.", "In a wide-gap oxide of Ti, V, Nb, Ta, Mo or W, the gap in r²SCAN is typically 0 to 15% below the measured edge of absorption, by our tests."], "caution": "Some of these results are doubtful; see the notes after them.", "values": {"host_band_gap_eV": 6.01, "stable_charges": [1, 0, -1], "transition_levels": [{"charges": "+1/0", "above_valence_band_eV": 4.94, "below_conduction_band_eV": 1.07, "kind": "electron localised at the defect"}, {"charges": "0/-1", "above_valence_band_eV": null, "below_conduction_band_eV": null}], "formation_energy_with_fermi_level_at_valence_band_top_eV": {"+1": -4.12, "0": 0.82, "-1": 6.74}, "formation_energy_with_fermi_level_in_mid_gap_eV": -1.11, "growth_for_these_energies": {"favours_the_defect": "most", "chemical_potentials_from_elements_at_0_K_eV": {"Zr": -2.65, "Lu": -3.81}, "in_equilibrium_with": ["solid LuTa₃O₉ from the Materials Project", "solid Ta₄O₅ (structure by analogy)", "solid ZrO₂ from the Materials Project"]}, "unpaired_electrons": {"+1": 0, "0": 1, "-1": 0}, "capture_of_a_carrier": {"charge_before": 0, "captures": "hole", "zero_phonon_line_eV": 4.94, "relaxation_energy_eV": 0.93, "mean_phonon_energy_meV": 78, "huang_rhys_factor": 11.9, "classical_barrier_to_nonradiative_capture_eV": 4.35, "emission_peak_if_radiative_eV": 4.01, "emission_width_at_300_K_eV": 0.66}}, "structure": {"origin_choice": 2, "cell": {"a": 5.134, "c": 10.794}, "sites": [["Lu", "4a", 0, 0.25, 0.125], ["Ta", "4b", 0, 0.25, 0.625], ["O", "16f", 0.1848, 0.0007, 0.2834]], "relaxed_in": "r²SCAN", "starting_structure": "a guess, made by putting other elements into another crystal's structure, and relaxing or resizing it with learned potentials"}, "ground_state": {"method": "r²SCAN", "program": "our DFT code", "energy_above_hull_meV_per_atom": 14, "magnetic_order": "none"}, "notes_on_the_results": {"notes": ["Aligned by the mean electrostatic potential, HSE06's valence-band top lies 0.73 eV below r²SCAN's, and its conduction-band bottom 0.43 eV above r²SCAN's, whose gap is 4.85 eV with the supercell's settings. These values leave out spin–orbit coupling, which narrows the ground state's gap by 0.05 eV. Unless it is said below, a deep level stays put while those edges move, so its depth changes by that edge's shift.", "At the level (+1/0) the electron is localised on a single Ta (one with 8 O neighbours). Its energy is taken from the orbital that it fills, in the distorted cell with that orbital empty, since r²SCAN would spread it out, and moves with the conduction-band bottom from r²SCAN to HSE06. The level (0/−1) isn't settled, since if the localised electron comes out too deep, it comes out too near the conduction band. The crossing (+1/−1) doesn't depend on that, and lies 5.43 eV above the valence-band top.", "At a charge of +1, it has 8 O at 2.13 to 2.32 Å, where Lu had 8 O at 2.29 to 2.34 Å. At a charge of −1, it has 8 O at 2.13 to 2.48 Å, where Lu had 8 O at 2.29 to 2.34 Å. At a charge of 0 the defect has the localised electron. 76% of its orbital is on one Ta. The Ta's 8 bonds to O, of 1.88 to 2.91 Å, change by between −0.04 and +0.11 Å.", "At a charge of 0 the defect can capture a hole from the valence-band top, which frees 4.94 eV. The atoms then move, by 2.2 amu^½ Å in mass-weighted distance, and give 0.93 eV to phonons, so the emission peaks at 4.01 eV. Of that relaxation, 0.33 eV is the correction for the cell's size, mostly for the ions' polarisation beyond it. The motion and its forces are only those within the cell. By the forces that set off that motion, the phonons' mean energy is 78 meV, and so the Huang–Rhys factor is 12. That makes the band 0.63 eV wide at half its height in the cold, and 0.66 eV at 300 K. The two states' parabolas cross 4.4 eV up, which is the classical barrier to capture without light. Any error in HSE06's gap passes into these energies. Stiff modes rule the phonons' mean energy, so the Huang–Rhys factor is a lower bound. The hole is taken from its band's edge, though by this method it first traps itself in this crystal, by 0.45 eV, which would lower the zero-phonon line by as much. In our tests in GaN, this method's emission peaks were 0.15 to 0.9 eV too low.", "By this method an electron also traps itself in the perfect crystal, by 0.82 eV, so no more than the rest of its depth binds it to the defect.", "These numbers aren't settled, and are only for information. Counted from the valence-band top, the runs put the level (0/−1) at 5.92 eV.", "O₂ is taken as no richer than at 1000 K and 1 bar, and all else is at 0 K. With the Fermi level less than 4.12 eV above the valence-band top its energy is below zero, so it would form until it had pushed the Fermi level back.", "The charge 0 may not be stable, since its electron moves with a band edge that may lie far beyond HSE06's. Only the nearest neighbours are listed, so longer bonds may be left out. In such a compound of Ta, HSE06's gap may be too wide as well as too narrow, and the levels' depths err with it. The edges' error also passes into the formation energies of charged states, and of those with a shallow or localised carrier.", "The remaining notes are on the crystal's structure and ground state.", "The crystal lies 14 meV per atom above another structure of this formula, one from the Materials Project in space group P2/c."], "on_the_method": {"known_error": "Twenty donors' levels were 0.15 eV from measured ones on average, but the seven deeper than 0.1 eV were 0.4 off and the worst 1.4; formation energies were 0.5 eV off for Schottky and Frenkel pairs, nearly all in halides, and a like calculation of neutral oxygen vacancies was 0.8 eV off."}}, "run_times": {"this_property": ["Our DFT code, r²SCAN single point (12 atoms, 75 k-points): 9 s on 4 vCPUs (Intel Xeon).", "Our DFT code, HSE06 single point with band energies (12 atoms, 32 k-points, bands at 2 k-points): 15 s on 16 vCPUs (AMD EPYC).", "Our DFT code, r²SCAN single point with band energies (12 atoms, 128 k-points, bands at 4 k-points): 12 s on 4 vCPUs (Intel Xeon).", "Our DFT code, r²SCAN DFPT Γ-point phonons, permittivity and Born charges with their ground state (12 atoms, 75 k-points, further k-points of its own for the field's response): 17 s on 16 vCPUs (AMD EPYC).", "pydefect, finite-size charge corrections, 18 runs: 2 to 3 s each on 4 vCPUs, summing to 39 s.", "Its runs, timed or not, include those on the perfect crystal, and any on an element, but not those behind its hull of competing phases."]}}